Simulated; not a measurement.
{"formula": "Ti", "space_group": "P6_3/mmc", "property": "sound speeds, the Debye temperature, and rough estimates of the thermal conductivity", "method": {"name": "Christoffel's equation for sound, starting from the crystal as relaxed in r²SCAN", "program": "dft", "run_in": "r²SCAN", "by_quantity": ["Debye temperature, longitudinal speed of sound, transverse speed of sound: r²SCAN, from the elastic constants"], "in_general": "The elastic constants, from strained cells in the ground state's own method, give the speeds and the Debye temperature. Cahill's model gives the conductivity of a glass, and Slack's formula a rough one for the crystal, with no scattering calculated and the anharmonicity guessed from Poisson's ratio. In our test on 51 measured crystals, with r²SCAN's elastic constants, Slack's was typically off by a factor of 2.6, either way. The ground state's own program gives the stresses. Our own scripts fit the elastic constants to them, and apply the published formulas."}, "structure": {"cell": {"a": 2.936, "c": 4.638}, "sites": [["Ti", "2c", "1/3", "2/3", 0.25]], "relaxed_in": "r²SCAN", "starting_structure": "a measured one from the Crystallography Open Database"}, "values": {"longitudinal_sound_speed_of_a_polycrystal_in_km/s": 6.41, "shear_sound_speed_of_a_polycrystal_in_km/s": 3.41, "Debye_mean_of_the_sound_speeds_in_km/s": 3.81, "highest_sound_speed_in_any_direction_in_km/s": 6.56, "lowest_sound_speed_in_any_direction_in_km/s": 3.35, "acoustic_impedance_of_a_polycrystal_in_MRayl": 29.5, "Debye_temperature_from_the_elastic_constants_in_K": 439, "least_lattice_thermal_conductivity_at_300_K_by_Cahill's_model_in_W/(m_K)": 0.95, "lattice_thermal_conductivity_at_300_K_by_Slack's_formula_in_W/(m_K)": null}, "notes_on_the_results": {"notes": ["Sound, from the elastic constants by the DFT code's r²SCAN: in a polycrystal 6.41 km/s lengthwise and 3.41 in shear, from a bulk modulus of 118 GPa, a shear modulus of 53.6 GPa and a density of 4.59 g/cm³. Its acoustic impedance is 29.5 MRayl.", "The three waves' speeds in km/s are 6.43, 3.37 and 3.35 along a; 6.56, 3.37 and 3.37 along c. Over all directions they range from 3.35 to 6.56.", "Debye temperature: 439 K, from a mean speed of 3.81 km/s, which is over the single crystal's directions and weights the slowest waves most.", "Cahill's model gives 0.95 W/(m K) at 300 K for the conductivity that its lattice would have as a glass, which is roughly the least that it could have.", "In r²SCAN it is a metal, whose electrons carry and scatter heat, so Slack's estimate is left out."]}, "run_times": {"this_calculation": ["r²SCAN relaxation in a fixed cell for the elastic constants, 4 runs (2 atoms, 14,112 k-points): from 3 s (1 step) to 39 s (4 steps) on 16 vCPUs (AMD EPYC), summing to 68 s."]}}